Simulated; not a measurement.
{"formula": "Sr2NiPd3Sn4", "space_group": "P-4m2", "property": "relaxed structure and formation energy", "method": {"name": "r²SCAN", "program": "dft", "known_error": "On alloys and other crystals with few anions or none in our tests, it missed measured formation enthalpies by 0.05 eV per atom and volumes by 1.5% on average. Its competing phases and elements may have used any of our builds. Put on one zero, their energies agreed within 0.13 meV per atom in nine of ten, but about one magnetic run in fifty ended in another state."}, "notes": ["A learned potential took the relaxation's first steps, and DFT finished it. No distortion of lower symmetry was looked for, except any that an order of spins or orbitals brings, so the crystal may be unstable against one.", "The values with spin–orbit coupling rest on a further run, with no atom moved. All the others leave it out.", "The hull is built from a list of measured and predicted phases of these elements, in the same method. Most of those were relaxed by a learned potential and then loosely by DFT, which in a few left the potential's cell as it was.", "In our tests the cohesive energies of 22 transition metals missed by 0.4 eV per atom on average, and a compound carries its elements' errors in proportion.", "The states at the Fermi level are averaged over about 0.1 eV.", "A label such as Pd1 counts that element's sites, in the structure's order.", "Our list of phases has no other structure of this formula, so none was compared.", "r²SCAN puts grey tin, the reference for Sn, about 0.1 eV per atom too far below white tin, the metal (against the real difference in Mehl et al., arXiv:2010.07168). So a metal's formation energy can be about 0.1 eV too high for each Sn atom, as our fit to measured intermetallics also finds, with a wide scatter. That changes its energy above the hull only where elemental Sn is a competing phase."], "structure": {"cell": {"a": 4.581, "c": 10.838}, "sites": [["Sr", "2g", 0, 0.5, 0.2426], ["Ni", "1a", 0, 0, 0], ["Pd", "1b", 0.5, 0.5, 0], ["Pd", "2g", 0, 0.5, 0.6355], ["Sn", "1c", 0.5, 0.5, 0.5], ["Sn", "1d", 0, 0, 0.5], ["Sn", "2g", 0, 0.5, 0.8841]], "relaxed_in": "r²SCAN", "before_relaxation": {"source": "a calculated one from the Alexandria database", "space_group": "P-4m2", "cell": {"a": 4.623, "c": 10.946}, "sites": [["Sr", "2g", 0, 0.5, 0.2422], ["Ni", "1a", 0, 0, 0], ["Pd", "1b", 0.5, 0.5, 0], ["Pd", "2g", 0, 0.5, 0.6369], ["Sn", "1c", 0.5, 0.5, 0.5], ["Sn", "1d", 0, 0, 0.5], ["Sn", "2g", 0, 0.5, 0.8844]]}}, "values": {"formation_energy_eV_per_atom": -0.649, "energy_above_hull_meV_per_atom": 18, "cohesive_energy_eV_per_atom": 4.01, "band_gap_eV": 0.0, "states_at_fermi_level_per_eV_per_atom": 0.49, "unenhanced_sommerfeld_coefficient_mJ_per_K2_per_mol_of_atoms": 1.16, "density_g_per_cm3": 7.51, "volume_Å3_per_atom": 22.74, "magnetic_order": "none", "formation_energy_with_spin_orbit_eV_per_atom": -0.646, "band_gap_with_spin_orbit_eV": 0.0, "states_at_fermi_level_with_spin_orbit_per_eV_per_atom": 0.5, "dimensions_of_bonding": 3, "is_polar": false, "nearest_neighbours_Å": {"Ni–Sn": 2.61, "Pd–Sn": 2.61, "Sr–Ni": 3.49}, "neighbours": {"Sr": "2 Ni at 3.49 Å, 6 Pd (2 at 3.49 and 4 at 3.50 Å) and 8 Sn (4 at 3.52 and 4 at 3.61 Å) [1 more Sn at 3.88 Å]", "Ni": "4 Sn at 2.61 Å, 4 Pd at 3.24 Å and 4 Sr at 3.49 Å", "Pd1": "4 Sn at 2.61 Å, 4 Ni at 3.24 Å and 4 Sr at 3.49 Å", "Pd2": "5 Sn (1 at 2.69 and 4 at 2.72 Å) and 4 Sr at 3.50 Å", "Sn1 and Sn2": "4 Pd at 2.72 Å, 4 Sn at 3.24 Å and 4 Sr at 3.61 Å [distorted cuboctahedron]", "Sn3": "2 Ni at 2.61 Å, 3 Pd (2 at 2.61 and 1 at 2.69 Å) and 4 Sr at 3.52 Å [1 more Sr at 3.88 Å]"}, "lowest_mixture_of_other_formulas": [{"formula": "SrPd2Sn2", "space_group": "P2_1/m", "share_of_atoms": 0.667, "formation_energy_eV_per_atom": -0.747, "structure_is_from": "OQMD"}, {"formula": "Ni3Sn2", "space_group": "Pnma", "share_of_atoms": 0.167, "formation_energy_eV_per_atom": -0.215, "structure_is_from": "the Materials Project"}, {"formula": "SrPdSn", "space_group": "P2_1/c", "share_of_atoms": 0.1, "formation_energy_eV_per_atom": -0.808, "structure_is_from": "Alexandria"}, {"formula": "SrSn", "space_group": "Cmcm", "share_of_atoms": 0.067, "formation_energy_eV_per_atom": -0.795, "structure_is_from": "the Materials Project"}], "energy_above_that_mixture_meV_per_atom": 18}, "notes_on_the_results": {"notes": ["The formation energy is relative to fcc Sr (ferromagnetic in r²SCAN, unlike the real metal; the moments lower that metal by about 8 meV per Sr atom), ferromagnetic fcc Ni, fcc Pd (ferromagnetic in r²SCAN, unlike the real metal; the moments lower that metal by about 10 meV per Pd atom) and grey Sn.", "No lower state came from starting with parallel or opposed spins."]}, "run_times": {"relaxation_and_ground_state": ["The learned potential PET-OMat, first guess at the structure, which DFT may not use (10 atoms): 11 s on 4 vCPUs (AMD EPYC).", "r²SCAN single point, 8 runs: from 18 s (10 atoms, 144 k-points, light settings) to 50 s (20 atoms, 72 k-points, spin-polarised, light settings) on 4 vCPUs (AMD EPYC), summing to 4.1 min.", "r²SCAN single point (20 atoms, 72 k-points, spin-polarised, light settings): 30 s on 16 vCPUs (AMD EPYC).", "r²SCAN relaxation (10 atoms, 192 k-points, 6 steps): 15 s on 16 vCPUs (AMD EPYC).", "r²SCAN single point with band energies (10 atoms, 196 k-points, bands at 121 k-points): 16 s on 16 vCPUs (AMD EPYC).", "r²SCAN single point with density of states (10 atoms, 147 k-points, 1,176-point k-mesh for the density of states): 16 s on 16 vCPUs (AMD EPYC).", "r²SCAN+SOC single point with density of states (10 atoms, 147 k-points, 1,176-point k-mesh for the density of states): 67 s on 16 vCPUs (AMD EPYC).", "Together these used 56 vCPU-minutes."]}}